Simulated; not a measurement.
{"formula": "C2HAgN4O2", "space_group": "P2_1/c", "property": "refractive index and optical absorption", "method": {"name": "r²SCAN+rVV10 by independent particles, moved to HSE06's gap, without excitons, local fields, phonons or spin–orbit coupling", "program": "dft", "known_error": "In our tests on 54 crystals with direct gaps over 1.2 eV, it missed the refractive index measured below the gap by 3% on average, while Abbe numbers were about a quarter too high, and absorption near the edge was often only half the measured."}, "notes": ["Local fields would lower the index and the absorption most for light polarised perpendicular to its layers. In our tests on four layered semiconductors, that index less the one within the layers was 0.2 to 0.6 too high, so a large birefringence may be half the real one, and a small one many times too small or of the wrong sign.", "The onsets share the error of HSE06's gap. In our tests on 80 compounds of Cu or Ag, HSE06 missed the measured gap by 0.35 eV on average, and was usually too narrow.", "Coordinates of k are in the reciprocal axes of the conventional cell.", "The remaining notes are on the crystal's structure and ground state.", "r²SCAN+rVV10 puts Cu's and Ag's filled d levels too high, so such a compound's gap is typically 0.6 to 1.1 eV too narrow, and can close."], "caution": "The crystal's structure or ground state is in some doubt; see the notes after the results.", "values": {"refractive_index_at_long_wavelengths": 1.97, "electronic_permittivity": 3.87, "refractive_index_at_589_nm": 2.07, "refractive_index_at_589_nm_by_polarisation": {"at 14° from a": 1.74, "at 15° from c": 2.2, "along b": 2.23}, "birefringence_at_long_wavelengths": 0.418, "birefringence_at_589_nm": 0.486, "abbe_number": 9.4, "onset_of_direct_absorption_at_1_per_μm_eV": 2.91, "onset_above_band_gap_eV": 0.11, "onset_of_direct_absorption_at_10_per_μm_eV": 3.02, "direct_absorption_at_589_nm_per_μm": 0, "efficiency_of_an_ideal_solar_cell_0.5_μm_thick_by_direct_absorption_percent": 5.4}, "structure": {"cell": {"a": 3.337, "b": 11.471, "c": 11.364, "beta": 91.51}, "sites": [["Ag", "4e", 0.1324, 0.1237, 0.1291], ["C", "4e", 0.0577, 0.1176, 0.7465], ["C", "4e", 0.2939, 0.233, 0.8702], ["O", "4e", 0.4051, 0.6734, 0.9748], ["O", "4e", 0.49, 0.5793, 0.1398], ["N", "4e", 0.0957, 0.0591, 0.8484], ["N", "4e", 0.1765, 0.2285, 0.7564], ["N", "4e", 0.2492, 0.134, 0.9292], ["N", "4e", 0.4743, 0.1663, 0.4222], ["H", "4e", 0.0566, 0.5786, 0.8338]], "relaxed_in": "r²SCAN+rVV10", "starting_structure": "a measured one from the Crystallography Open Database"}, "ground_state": {"method": "r²SCAN+rVV10", "program": "dft", "energy_above_hull_meV_per_atom": 549, "magnetic_order": "none"}, "notes_on_the_results": {"notes": ["Every transition is moved up by 1.19 eV, which makes the least direct gap 2.91 eV, as in HSE06. The band gap in HSE06 is 2.80 eV, and without phonons nothing is absorbed between the two.", "The transition across r²SCAN+rVV10's least direct gap, at a point near k = (0.45, 0.28, −0.06), is weak: its Kane energy 2|p|²/m is 0.07 eV, as a mean over polarisations. That is summed over the 2 transitions within about 0.03 eV of the lowest. No transition at that point up to 3.0 eV higher has a mean Kane energy of 1 eV.", "Up to 10 eV, the mean ε₂, smoothed by 0.1 eV, has 5 peaks, of which the lowest in energy and the most prominent are 1.7 at 3.1 eV, 5.0 at 4.3 eV, 3.3 at 5.9 eV and 2.6 at 8.5 eV.", "Sunlight (AM1.5G) offers 3.1 mA/cm² above the band gap of 2.80 eV, of which a film 500 nm thick on a mirror, with no reflection at its front, absorbs 2.4 by direct transitions. With only the radiative loss of a perfect absorber with that gap, a film's efficiency would be 5.4%.", "The remaining notes are on the crystal's structure and ground state.", "Its volume ends 8% smaller and its cell's a ends 7% shorter than in the measured structure from which it began. The calculation leaves out thermal and zero-point expansion."]}, "run_times": {"this_property": ["HSE06 single point with band energies (40 atoms, 24 k-points, bands at 8 k-points): 61 s on 16 vCPUs (AMD EPYC).", "r²SCAN+rVV10 single point with independent-particle optics, 2 runs (40 atoms, 40 k-points): 23 s (1 k-point for the optics, 53 empty bands) and 3.8 min (102 empty bands, k·p interpolation between the k-points) on 16 vCPUs (AMD EPYC).", "Together these used 83 vCPU-minutes."]}}